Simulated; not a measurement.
{"conductor": "HfSi2 (C49)", "space_group": "Cmcm (63)", "shape": "a free-standing (001) film", "atoms_in_the_bare_cut's_repeat": "Hf6Si12", "nominal_thickness_nm_at_r²SCAN's_lattice": 1.09, "series": ["The (001) films of HfSi2 (C49)", "Conductors' bare films of about 1.15 nm in thickness"], "about": "The ballistic conductance counts the channels that are open along the current, with the atoms at rest. It's the most that this perfect periodic structure could pass, with ideal contacts, and isn't a resistivity: a real line conducts far less once it's longer than a mean free path, and roughness can scatter its surface's states most.", "method": "Plane-wave PAW DFT in VASP, in r²SCAN, PBEsol, RPBE and PBEsol+SOC, at 450 eV, with the datasets Si and Hf_pv, about 15 Å of vacuum and no dipole correction. The structure is r²SCAN's, and in PBEsol and RPBE it's scaled evenly to that method's own bulk volume, without being relaxed again. PBEsol+SOC adds spin–orbit coupling to PBEsol's converged potential, without further self-consistency. The self-consistent run, which gives the work function, has a Gaussian smearing of 0.06 eV, and k-points that span 60 Å or more. In its fixed potential we took the bands and their slopes at 104 k-points in r²SCAN. Our own script then continued each level linearly across its cell of that mesh, found the chemical potential at 300 K, and averaged the number of open channels over the electrons' energies. The bulk's values are calculated likewise, along the same direction. The nominal thickness is that of a layer that holds the conductor's atoms at the bulk's mean volume for an atom. The excess energy is at 0 K, over as much of the bulk crystal as its atoms make. 1 fΩ m² is 10⁻¹⁵ Ω m², and one quantum is 77.5 µS.", "structure_found_by": "It's a flat cut through the crystal. It keeps r²SCAN's bulk lattice along its plane, in the shortest repeat. PBEsol relaxed all its atoms, both as cut and from a shaken start with no symmetry. The shaken one ended no lower, to within 7 meV, so r²SCAN then relaxed the other. Longer repeats and other packings weren't searched, so it needn't be the lowest form, and a real film might reconstruct or break up. r²SCAN's relaxation has 0.1 eV of smearing, and k-points that span 40 Å or more. With those it also tried a start with parallel moments and one with mixed signs. No moment of 0.1 μB stayed that lowers the cell by 3 meV, so the final runs start with no spin.", "tests": "Our sums gave free electrons' exact conductance within 1% in one, two and three dimensions, but they can miscount at a node or a small gap, usually upwards, unless the mesh there is very fine. Several metals' bulk conductances are within about 1% of those that a second code, our DFT code, gave by another method, and CoSi's and CuAl2's within 3%. A finer mesh moved most tested bulks' by at most about 1%. In seven films, of Cu, Ru, Mo, NiAl, MoP, CoSi and NbAs, a cutoff of 600 eV, 5 Å more vacuum, denser k-points or a finer mesh for the bands moved r²SCAN's conductance by at most 1.1%, its excess energy by 0.4% and its work function by 0.03 eV (0.7%). ", "lab_check": "The conductance hasn't been checked against measurements. The work functions missed our check, on 24 clean faces of ten elements, in films of 1.5 nm or more, against Derry, Kern and Worth's recommended values (as arXiv:1902.07811 quotes them). On average r²SCAN's were 0.28 eV (5.9%) off, PBEsol's 0.20 eV (4.2%) and RPBE's 0.41 eV (8.7%), mostly too low, where our mark was 5%. Their changes between faces were 38 to 43% off, against a mark of 35%, though about 89% had the right sign.", "results": {"r²SCAN": {"ballistic_conductance_along": {"[100]": {"in_quanta_of_2e2_over_h_per_nm_of_width": 4.9, "per_area_of_the_cross_section_per_fOhm_m2": 0.348, "the_bulk's_per_fOhm_m2": 0.365, "over_the_bulk's": 0.952, "quanta_with_the_chemical_potential_shifted_by_eV": {"-0.2": 5.95, "-0.1": 5.42, "+0.1": 5.42, "+0.2": 5.01}, "conductivity_over_the_bulk's_if_all_states_had_one_lifetime": 0.849}, "[1-10]": {"in_quanta_of_2e2_over_h_per_nm_of_width": 3.95, "per_area_of_the_cross_section_per_fOhm_m2": 0.28, "the_bulk's_per_fOhm_m2": 0.243, "over_the_bulk's": 1.15, "quanta_with_the_chemical_potential_shifted_by_eV": {"-0.2": 5.05, "-0.1": 4.44, "+0.1": 4.02, "+0.2": 3.73}, "conductivity_over_the_bulk's_if_all_states_had_one_lifetime": 1.4}}, "density_of_states_at_the_chemical_potential_per_eV_and_atom_of_the_conductor": 0.209, "the_bulk's_density_of_states": 0.216, "work_function_eV": 4.32, "excess_energy_eV_per_atom": 0.285, "excess_energy_per_nominal_surface_J_m2": 1.54}, "PBEsol": {"lengths_scaled_by": 0.9942, "ballistic_conductance_along": {"[100]": {"in_quanta_of_2e2_over_h_per_nm_of_width": 5.05, "per_area_of_the_cross_section_per_fOhm_m2": 0.361, "the_bulk's_per_fOhm_m2": 0.375, "over_the_bulk's": 0.963, "quanta_with_the_chemical_potential_shifted_by_eV": {"-0.2": 6.24, "-0.1": 5.75, "+0.1": 5.37, "+0.2": 4.73}, "conductivity_over_the_bulk's_if_all_states_had_one_lifetime": 0.835}, "[1-10]": {"in_quanta_of_2e2_over_h_per_nm_of_width": 3.96, "per_area_of_the_cross_section_per_fOhm_m2": 0.283, "the_bulk's_per_fOhm_m2": 0.259, "over_the_bulk's": 1.09, "quanta_with_the_chemical_potential_shifted_by_eV": {"-0.2": 5.12, "-0.1": 4.53, "+0.1": 4.05, "+0.2": 3.48}, "conductivity_over_the_bulk's_if_all_states_had_one_lifetime": 1.21}}, "density_of_states_at_the_chemical_potential_per_eV_and_atom_of_the_conductor": 0.227, "the_bulk's_density_of_states": 0.227, "work_function_eV": 4.35, "excess_energy_eV_per_atom": 0.312, "excess_energy_per_nominal_surface_J_m2": 1.7}, "RPBE": {"lengths_scaled_by": 1.0101, "ballistic_conductance_along": {"[100]": {"in_quanta_of_2e2_over_h_per_nm_of_width": 5.01, "per_area_of_the_cross_section_per_fOhm_m2": 0.352, "the_bulk's_per_fOhm_m2": 0.379, "over_the_bulk's": 0.929, "quanta_with_the_chemical_potential_shifted_by_eV": {"-0.2": 5.91, "-0.1": 5.49, "+0.1": 5.34, "+0.2": 4.6}, "conductivity_over_the_bulk's_if_all_states_had_one_lifetime": 0.811}, "[1-10]": {"in_quanta_of_2e2_over_h_per_nm_of_width": 4.06, "per_area_of_the_cross_section_per_fOhm_m2": 0.285, "the_bulk's_per_fOhm_m2": 0.25, "over_the_bulk's": 1.14, "quanta_with_the_chemical_potential_shifted_by_eV": {"-0.2": 5.12, "-0.1": 4.53, "+0.1": 4.14, "+0.2": 3.55}, "conductivity_over_the_bulk's_if_all_states_had_one_lifetime": 1.35}}, "density_of_states_at_the_chemical_potential_per_eV_and_atom_of_the_conductor": 0.235, "the_bulk's_density_of_states": 0.244, "work_function_eV": 4.14, "excess_energy_eV_per_atom": 0.246, "excess_energy_per_nominal_surface_J_m2": 1.3}, "PBEsol+SOC": {"lengths_scaled_by": 0.9942, "ballistic_conductance_along": {"[100]": {"in_quanta_of_2e2_over_h_per_nm_of_width": 4.82, "per_area_of_the_cross_section_per_fOhm_m2": 0.344, "the_bulk's_per_fOhm_m2": 0.369, "over_the_bulk's": 0.932, "quanta_with_the_chemical_potential_shifted_by_eV": {"-0.2": 6.16, "-0.1": 5.68, "+0.1": 5.19, "+0.2": 4.49}, "conductivity_over_the_bulk's_if_all_states_had_one_lifetime": 0.82}, "[1-10]": {"in_quanta_of_2e2_over_h_per_nm_of_width": 3.85, "per_area_of_the_cross_section_per_fOhm_m2": 0.275, "the_bulk's_per_fOhm_m2": 0.253, "over_the_bulk's": 1.08, "quanta_with_the_chemical_potential_shifted_by_eV": {"-0.2": 5.01, "-0.1": 4.43, "+0.1": 3.96, "+0.2": 3.4}, "conductivity_over_the_bulk's_if_all_states_had_one_lifetime": 1.21}}, "density_of_states_at_the_chemical_potential_per_eV_and_atom_of_the_conductor": 0.224, "the_bulk's_density_of_states": 0.231}}, "agreement_on_the_conductance_per_area": {"[100]": {"range_across_methods_as_percent_of_their_mean": 5, "it_is": "below the bulk's in every method"}, "[1-10]": {"range_across_methods_as_percent_of_their_mean": 4, "it_is": "above the bulk's in every method"}}, "inside_the_film": {"about": "In r²SCAN. The shares of the conductance along [100] weigh each state by its projections on the atoms' spheres, which favour d orbitals.", "layers": 6, "spacings_of_the_top_layers_in_the_bulk_and_here_A": [[1.819, 1.764], [1.819, 1.87], [1.819, 1.813]], "percent_of_the_conductance_by_layer_from_the_top": [["HfSi2", 19.1], ["HfSi2", 14.9], ["HfSi2", 16.0], ["HfSi2", 16.0], ["HfSi2", 14.9], ["HfSi2", 19.1]]}, "structure_in_r²SCAN": {"repeat_A": [[3.6583, 0.0, 0.0], [1.8291, 7.2929, 0.0]], "currents'_directions": {"[100]": [1.0, 0.0, 0.0], "[1-10]": [0.243, -0.97, 0.0]}, "atoms_A": [["Si", 5.487, 0.519, 7.359], ["Si", 5.487, -3.61, 7.578], ["Hf", 3.658, -1.518, 7.592], ["Si", 5.487, -0.765, 9.33], ["Si", 3.658, -3.65, 9.249], ["Hf", 1.829, -5.809, 9.243], ["Si", 5.487, 0.775, 11.122], ["Si", 5.487, -3.656, 11.154], ["Hf", 3.658, -1.531, 11.155], ["Si", 5.487, -0.775, 12.978], ["Si", 3.658, -3.637, 12.946], ["Hf", 1.829, -5.762, 12.945], ["Si", 5.487, 0.765, 14.77], ["Si", 5.487, -3.643, 14.851], ["Hf", 3.658, -1.484, 14.857], ["Si", 5.487, -0.519, 16.741], ["Si", 3.658, -3.683, 16.522], ["Hf", 1.829, -5.775, 16.508]]}, "run_times": ["r²SCAN relaxation of a bulk crystal, in VASP, 2 runs (6 atoms): 126 to 372 s each on 16 vCPUs (AMD EPYC, Intel Xeon).", "r²SCAN bands of a bulk crystal, in VASP (6 atoms): 3,902 s on 32 vCPUs (Intel Xeon).", "PBEsol relaxation of a bulk crystal, in VASP, 2 runs (6 atoms): 68 to 197 s each on 16 vCPUs (Intel Xeon).", "PBEsol bands of a bulk crystal, in VASP (6 atoms): 1,772 s on 32 vCPUs (Intel Xeon).", "RPBE relaxation of a bulk crystal, in VASP, 2 runs (6 atoms): 61 to 312 s each on 16 vCPUs (AMD EPYC).", "RPBE bands of a bulk crystal, in VASP (6 atoms): 1,816 s on 32 vCPUs (AMD EPYC).", "PBEsol bands with spin–orbit coupling of a bulk crystal, in VASP (6 atoms): 18,335 s on 32 vCPUs (AMD EPYC).", "PBEsol relaxation of a film, in VASP, 2 runs (18 atoms): 921 to 1,504 s each on 16 vCPUs (AMD EPYC).", "r²SCAN relaxation of a film, in VASP (18 atoms): 1,235 s on 16 vCPUs (AMD EPYC).", "r²SCAN single point of a film, in VASP, 2 runs (18 atoms): 1,018 to 1,193 s each on 16 vCPUs (AMD EPYC).", "r²SCAN bands of a film, in VASP (18 atoms): 2,773 s on 16 vCPUs (AMD EPYC).", "r²SCAN single point of a bulk crystal, in VASP (6 atoms): 799 s on 16 vCPUs (Intel Xeon).", "PBEsol bands of a film, in VASP (18 atoms): 1,170 s on 16 vCPUs (AMD EPYC).", "PBEsol single point of a bulk crystal, in VASP (6 atoms): 436 s on 16 vCPUs (AMD EPYC).", "RPBE bands of a film, in VASP (18 atoms): 1,015 s on 16 vCPUs (Intel Xeon).", "RPBE single point of a bulk crystal, in VASP (6 atoms): 396 s on 16 vCPUs (AMD EPYC).", "PBEsol bands with spin–orbit coupling of a film, in VASP (18 atoms): 3,571 s on 16 vCPUs (Intel Xeon)."]}